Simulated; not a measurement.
{"formula": "Mn22SiC6", "space_group": "Fm-3m", "property": "orbital make-up of the electronic states", "method": {"name": "r²SCAN, with Löwdin's projections of the states", "program": "our DFT code", "known_error": "In our tests on 61 crystals, our DFT code and VASP agreed within 0.05 eV on a centre and 1 point on a share nine times in ten, but another choice of orbitals often changes a share by 10 to 60% of itself, and typically moves a centre by 0.1 eV, or by 0.3 for an early metal's d and 0.7 for a metal's p."}, "notes": ["Our DFT code projects the states on free atoms' orbitals, made orthogonal by Löwdin's method, and our own script averages over energy, so counts and shares are approximate.", "A shell's centre is the mean energy of the middle 80% of its filled states, over all its element's atoms, and its marks are the means around their 10% and 90% points. Its count includes its share of the bonds, so a formally empty shell has one too.", "Energies are from the Fermi level, and states are counted down to −12 eV, or −17 for Si 3p and C 2p. A shell may have gaps between its marks, so its centre is a mean and needn't be a level. Weight in a distant band can pull a mark far out, and the centre too.", "Densities of states are of both spins, and are converged to about 5%, except beside narrow peaks and in dips. Those at the Fermi level are averaged over about 0.1 eV, so beside a steep edge they take in its tail.", "The rest of the states lies in shells that aren't named, such as most elements' outer s, or in no orbital, as between the atoms. Most metals' empty p shells aren't projected on, so their neighbours' counts and shares take in part of that weight.", "The remaining notes are on the crystal's structure and ground state.", "A non-collinear magnetic order, of which none was calculated, may be lower.", "r²SCAN can give a metal moments that are too large, or that the real one lacks, and can choose the wrong order.", "r²SCAN's large moments on Mn made several metals' volumes over 5% too large in our tests."], "caution": "The crystal's structure or ground state is in some doubt; see the notes after the results.", "values": {"filled_shells": {"Mn 3d": {"electrons_per_atom": 5.7, "centre_eV": -2.88, "lower_mark_eV": -5.2, "upper_mark_eV": -0.8}, "Si 3p": {"electrons_per_atom": 3.3, "centre_eV": -4.38, "lower_mark_eV": -7.2, "upper_mark_eV": -1.0}, "C 2p": {"electrons_per_atom": 3.5, "centre_eV": -5.32, "lower_mark_eV": -7.2, "upper_mark_eV": -2.4}}, "states_at_the_fermi_level_per_eV_per_atom": 0.7, "mean_states_per_eV_per_atom_in_ranges_from_the_fermi_level": {"−1.5 to 0 eV": 0.7, "−0.3 to 0 eV": 0.47, "0 to 0.3 eV": 0.67, "0 to 1.5 eV": 0.91}, "shares_at_the_fermi_level_percent": {"Mn 3d": 88, "C 2p": 4, "Si 3p": 1, "the rest": 7}, "states_at_the_fermi_level_per_eV_per_atom_of_its_element": {"Mn 3d": 0.81, "Si 3p": 0.2, "C 2p": 0.12}}, "structure": {"cell": {"a": 10.691}, "sites": [["Mn", "8c", 0.25, 0.25, 0.25], ["Mn", "32f", 0.3825, 0.3825, 0.3825], ["Mn", "48h", 0, 0.169, 0.169], ["Si", "4a", 0, 0, 0], ["C", "24e", 0.2888, 0, 0]], "relaxed_in": "r²SCAN", "starting_structure": "a calculated one from the Alexandria database"}, "ground_state": {"method": "r²SCAN", "program": "our DFT code", "energy_above_hull_meV_per_atom": 86, "magnetic_order": "antiferromagnetic"}, "notes_on_the_results": {"notes": ["Within 1.5 eV of the Fermi level the density of states, per eV and atom and averaged over about 0.1 eV, is highest (1.22) at +1.45 eV. Within 1.5 eV of the Fermi level it is lowest (0.32) at −0.30 eV.", "The remaining notes are on the crystal's structure and ground state.", "In its magnetic order, a distortion strains the crystal by up to 2.0% and shifts atoms by up to 0.07 Å, which is averaged out in the structure that is given."]}, "run_times": {"this_property": ["Our DFT code, r²SCAN single point with density of states (29 atoms, 7×7×7 k-mesh, 12×12×12 k-mesh for the density of states, spin-polarised): 21 min on 16 vCPUs (Intel Xeon)."]}}